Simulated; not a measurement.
{"formula": "BaAgInSe3", "space_group": "P2_1/m", "property": "band gap", "method": {"name": "HSE06, without phonons or spin–orbit coupling, but for the values that name the coupling", "program": "dft", "known_error": "In our tests on 80 compounds of Cu or Ag, HSE06 missed the measured gap by 0.35 eV on average, and was usually too narrow."}, "structure": {"cell": {"a": 8.337, "b": 4.254, "c": 9.335, "beta": 105.49}, "sites": [["Ag", "2e", 0.0753, 0.25, 0.086], ["Ba", "2e", 0.2097, 0.25, 0.7594], ["In", "2e", 0.6761, 0.25, 0.6462], ["Se", "2e", 0.1059, 0.25, 0.3762], ["Se", "2e", 0.5517, 0.25, 0.3511], ["Se", "2e", 0.7353, 0.25, 0.951]], "relaxed_in": "r²SCAN+rVV10", "starting_structure": "a calculated one from the Open Quantum Materials Database"}, "values": {"band_gap_eV": 1.33, "gap_type": "direct", "valence_top_at": "Γ", "conduction_bottom_at": "Γ", "least_direct_gap_eV": 1.33, "band_gap_with_spin_orbit_eV": 1.31}, "ground_state": {"method": "r²SCAN+rVV10", "program": "dft", "energy_above_hull_meV_per_atom": 53, "band_gap_eV": 0.91, "magnetic_order": "none"}, "notes_on_the_results": {"notes": ["The gap with spin–orbit coupling is HSE06's, less the 0.02 eV that the coupling takes from the gap in r²SCAN on this structure."]}, "run_times": {"this_property": ["HSE06 single point with band energies (12 atoms, 48 k-points, bands at 4 k-points): 38 s on 16 vCPUs (AMD EPYC).", "HSE06 single point (12 atoms, 48 k-points): 30 s on 16 vCPUs (AMD EPYC).", "r²SCAN single point, 2 runs (12 atoms): 11 s (32 k-points) and 23 s (120 k-points) on 4 vCPUs (AMD EPYC).", "r²SCAN single point with band energies (12 atoms, 72 k-points, bands at 141 k-points): 16 s on 16 vCPUs (AMD EPYC).", "r²SCAN single point with band energies (12 atoms, 72 k-points, bands at 5 k-points): 25 s on 4 vCPUs (AMD EPYC).", "r²SCAN+SOC single point with band energies (12 atoms, 48 k-points, with a search for the band edges over many further k-points): 23 s on 16 vCPUs (AMD EPYC).", "Together these used 32 vCPU-minutes.", "Of these, the runs added for a study of the band edges with spin–orbit coupling (methods run: r²SCAN, r²SCAN+SOC) used 14 vCPU-minutes.", "A calculation may also rest on runs that weren't added for it."]}}